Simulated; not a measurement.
{"formula": "V5O9", "space_group": "P-1", "property": "relaxed structure and ground state", "method": {"name": "r²SCAN+D3", "program": "dft", "in_general": "The crystal is relaxed with density functional theory in a plane-wave PAW code, using r²SCAN+D3, with spin. That is r²SCAN, a meta-GGA functional, with the D3(BJ) correction for dispersion forces. DFT starts from a learned potential's guess (PET-MAD or PET-OMat) where that lies near the starting structure, and from the starting structure too where the guess goes far. A few collinear magnetic orders are tried wherever a moment survives, and the relaxation keeps the starting symmetry unless such an order lowers it. All this is at 0 K, for perfectly ordered crystals, without zero-point energy, spin–orbit coupling or a Hubbard U. D3 adds an attraction between pairs of atoms, whose strength goes by their elements and their numbers of neighbours. It is used with Becke–Johnson damping and without its three-body term. D4 has one, but its pair terms differ too, since they depend on charges and have other fitted numbers. In the binding between layers, chains or molecules, that difference outweighed the triples in about half of 38 crystals that we compared. For some elements the pairs' strength can change abruptly with the number of neighbours, which put steps of up to 75 meV per atom in the energies of their measured crystals as we scaled the cells. Such steps turned up with Cr, Mn, Fe, Co, Ni, Ge, Mo, Tc, Ru, Pd, In, Sn, W, Re, Tl and Pb, though seldom with some of them.", "caveats": ["The ground state's runs didn't search the filling of the open d or f shell, so a state of lower energy, perhaps with a gap, may have been missed."]}, "structure": {"cell": {"a": 5.466, "b": 6.963, "c": 8.342, "alpha": 69.4, "beta": 74.99, "gamma": 70.63}, "sites": [["V", "1a", 0, 0, 0], ["V", "1c", 0, 0.5, 0], ["V", "2i", 0.2766, 0.1784, 0.5764], ["V", "2i", 0.28, 0.6769, 0.5784], ["V", "2i", 0.3419, 0.6657, 0.2021], ["V", "2i", 0.3502, 0.1575, 0.2047], ["O", "2i", 0.0271, 0.687, 0.7595], ["O", "2i", 0.0601, 0.7039, 0.4186], ["O", "2i", 0.0879, 0.692, 0.0795], ["O", "2i", 0.2591, 0.9655, 0.1387], ["O", "2i", 0.2845, 0.9908, 0.8], ["O", "2i", 0.3111, 0.9697, 0.4596], ["O", "2i", 0.3755, 0.349, 0.9778], ["O", "2i", 0.4064, 0.3504, 0.3235], ["O", "2i", 0.4189, 0.3654, 0.6342]], "relaxed_in": "r²SCAN+D3", "starting_structure": "a measured one from the Crystallography Open Database", "before_relaxation": {"space_group": "P-1", "cell": {"a": 5.472, "b": 7.002, "c": 8.352, "alpha": 69.5, "beta": 75.09, "gamma": 71.01}, "sites": [["V", "1a", 0, 0, 0], ["V", "1c", 0, 0.5, 0], ["V", "2i", 0.2776, 0.1763, 0.5753], ["V", "2i", 0.2829, 0.6731, 0.5795], ["V", "2i", 0.3466, 0.6634, 0.203], ["V", "2i", 0.35, 0.1549, 0.208], ["O", "2i", 0.0272, 0.6879, 0.7593], ["O", "2i", 0.063, 0.7005, 0.4184], ["O", "2i", 0.085, 0.6939, 0.0793], ["O", "2i", 0.2566, 0.9657, 0.1373], ["O", "2i", 0.2822, 0.9892, 0.8004], ["O", "2i", 0.3109, 0.9667, 0.4596], ["O", "2i", 0.3743, 0.3509, 0.977], ["O", "2i", 0.4056, 0.3499, 0.3226], ["O", "2i", 0.4173, 0.3655, 0.6333]]}}, "values": {"volume_Å3_per_atom": 9.88, "density_g_per_cm3": 4.79, "formation_energy_eV_per_atom": -2.671, "band_gap_eV": 0.0, "magnetic_order": "ferromagnetic", "net_spin_moment_μB_per_formula_unit": 7.0, "largest_atomic_spin_moment_μB": 1.28}, "measured": ["Measured at an unlisted temperature: a = 5.472 Å, b = 7.002 Å, c = 8.352 Å, α = 69.50°, β = 75.09° and γ = 71.01° (Journal of Solid State Chemistry, 1991; COD 1008536). The relaxed volume is 1.1% smaller. In the measured cell, the relaxed fractional coordinates put every atom within 0.03 Å of its measured place."], "notes_on_the_results": {"notes": ["Relaxed V₅O₉: space group P-1, 28 atoms in the primitive cell, 9.88 Å³ per atom, 4.79 g/cm³", "Neighbours: V1, V2, V3, V4, V5 and V6 have 6 O at 1.74 to 2.13 Å [VO₆ octahedron, uneven bonds, angles 76 to 107°]. O1, O2, O3, O4, O5 and O7 have 3 V at 1.74 to 2.08 Å. O6 and O8 have 4 V at 1.95 to 2.13 Å. O9 has 4 V at 1.96 to 2.12 Å. The shortest V–V distance is 2.76 Å.", "Formation energy: −2.671 eV per atom, from bcc V (space group Im-3m) and O₂ molecules.", "Magnetism: ferromagnetic, with a net moment of 7.00 μB per formula unit (μ₀M = 0.590 T). The moments within atomic spheres, whose radii are about 0.4 of each atom's shortest bond and so grow with it, are V1 1.25, V2 1.28, V3 0.89, V4 1.09, V5 1.12, V6 1.19, O1 −0.11, O2 −0.08, O3 −0.08, O4 −0.10, O5 −0.06, O7 −0.09 μB.", "This is the lowest state found from 48 collinear starts. On the structure relaxed from parallel spins, rougher runs with fewer k-points give the states these energies in meV per V, by the share of pairs that are opposed: parallel, 0; all of V3–V4 at 2.76 Å, none of V3–V6 at 2.95 Å, none of V4–V5 at 2.99 Å, none of V2–V4 at 3.41 Å, none of V4–V6 at 3.47 Å and none of V2–V5 at 3.55 Å, +21; none of V3–V4 at 2.76 Å, all of V3–V6 at 2.95 Å, none of V4–V5 at 2.99 Å, none of V2–V4 at 3.41 Å, none of V4–V6 at 3.47 Å and none of V2–V5 at 3.55 Å, +31. With each relaxed and with the full k-points, the best other state lies 18.0 meV per V higher. The list leaves out further states, from +45 up.", "Band gap (r²SCAN+D3): none, so it is a metal. The density of states at the Fermi level, averaged over about 0.1 eV, is 0.27 per eV per atom. Its spin polarisation is 100%, in favour of the majority spin. It is a half-metal: the minority spin has a gap of 3.34 eV, with the Fermi level 2.55 eV above the gap's lower edge."]}, "run_times": {"this_calculation": ["The learned potential PET-OMat, first guess at the structure, which DFT may not use (28 atoms): 11 s on 4 vCPUs (AMD EPYC).", "r²SCAN+D3 single point, 57 runs: from 7 s (28 atoms, 80 k-points, light settings) to 6.3 min (28 atoms, 378 k-points, spin-polarised) on 16 vCPUs, summing to 44 min.", "r²SCAN+D3 relaxation, 5 runs (spin-polarised): from 72 s (28 atoms, 140 k-points, 9 steps) to 3.1 min (28 atoms, 160 k-points, 8 steps) on 16 vCPUs, summing to 11 min.", "r²SCAN+D3 single point with band energies, 3 runs (28 atoms, 378 k-points, spin-polarised): from 65 s to 75 s (both of those: bands at 202 k-points) on 16 vCPUs (AMD EPYC), summing to 3.5 min.", "s-dftd3, D3 dispersion energies at several volumes (28 atoms): 1 s on 4 vCPUs (AMD EPYC).", "Together these used 16 vCPU-hours."]}}